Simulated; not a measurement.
{"formula": "Rb3Bi3UTe8", "space_group": "R-3m", "property": "altermagnetism and spin splitting", "method": {"name": "r²SCAN+rVV10", "program": "dft", "known_error": "Its classing of a given order agreed with a second analysis for all 137 antiferromagnets in our tests, so it is as sure as the calculated order and structure."}, "notes": ["These values belong to the calculated collinear order, which may well not be the real one, and another order would have others.", "The values leave out spin–orbit coupling.", "The remaining notes are on the crystal's structure and ground state.", "A partly filled 5f shell has several states in r²SCAN, and a calculation can end in one that is up to 0.1 eV per atom above the lowest, with another gap and another ranking of the magnetic orders.", "The moments on uranium are the spins alone, without the orbital moment, which opposes the spin and is usually as large or larger. The real moments on uranium, and their order, may be quite different, or they may vanish.", "The ground state's band edges weren't searched for again with spin–orbit coupling, so its gap with that may be too wide. The ground state's two gaps alone don't show whether spin–orbit coupling has inverted the bands.", "With moments on an open 5f shell, the gap in r²SCAN+rVV10 was typically one to two thirds of HSE06's in our tests, both without spin–orbit coupling, which may narrow them.", "With spin–orbit coupling a gap in r²SCAN+rVV10 is usually too narrow, unless the bands are inverted, so it needn't be nearer the real one than the gap without.", "r²SCAN+rVV10 can choose the wrong magnetic order, or give one to a crystal that really has none."], "caution": "The crystal's structure or ground state is in some doubt; see the notes after the results.", "structure": {"cell": {"a": 9.006, "c": 25.851}, "sites": [["Rb", "9d", 0.5, 0, 0.5], ["Bi", "9e", 0.5, 0, 0], ["U", "3a", 0, 0, 0], ["Te", "6c", 0, 0, 0.2648], ["Te", "18h", 0.1642, 0.8358, 0.0671]], "relaxed_in": "r²SCAN+rVV10", "starting_structure": "a calculated one from the Alexandria database"}, "values": {"is_altermagnet": false, "largest_spin_moment_within_a_sphere_μB": 2.17}, "ground_state": {"method": "r²SCAN+rVV10", "program": "dft", "energy_above_hull_meV_per_atom": 27, "magnetic_order": "antiferromagnetic", "kind_of_order_is_decided_in_this_method": false}, "notes_on_the_results": {"notes": ["In the calculated order, spins are opposed in 2/3 of the U–U pairs at 9.01 Å and in 1/3 at 10.06 Å. The real crystal's pattern can be another.", "It isn't an altermagnet, since a translation takes one spin's atoms to the other's, which makes the two spins' bands the same at every k-point. None of the orders that were searched is one.", "The remaining notes are on the crystal's structure and ground state.", "The magnetic order is undecided, since the lowest states are too close to rank with confidence.", "In its magnetic order, a distortion strains the crystal by up to 0.4%, which is averaged out in the structure that is given."]}}